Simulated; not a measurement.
{"formula": "Mg2Ir5SiB2", "space_group": "P4/mbm", "property": "Seebeck coefficient against doping and temperature", "of": {"carriers": "electrons"}, "method": {"name": "Boltzmann equation at a constant relaxation time, on r²SCAN's bands with spin–orbit coupling", "program": "The DFT code and BoltzTraP2 26.3.1", "known_error": "In our tests on six undoped semimetals at 300 K, it had the wrong sign in four, and missed the measured coefficients by 9 to 177 μV/K. In later tests with the DFT code on ScAs and WSi₂, whose bands overlap by over 1 eV, it had the right signs, and missed their small coefficients by up to 7 μV/K. Our only test on a doped crystal whose bands overlap by over 0.1 eV in r²SCAN was Cu₃SbSe₄, which is really a semiconductor, and there it missed measured coefficients by up to 340 μV/K."}, "notes": ["Each mass is that of one parabolic band with as many electrons and the same conductivity or Seebeck coefficient. Those are of the electrons alone, and count the undoped crystal's own among them. The Seebeck mass is null where no such band was found.", "The values without an axis are for grains of all orientations side by side.", "While one sign of carrier conducts, the coefficient depends on how the relaxation time changes with energy, and not on its length. The second set of values has scattering in proportion to the density of states, which in doped crystals missed measurements by more, nearly always falling short, and sometimes had the wrong sign. Among undoped semimetals it had the measured sign in CoSi, NbP, NbAs, TaAs and ScAs, but on r²SCAN's bands not in Fe₂VAl.", "Doping only moves the Fermi level in the static crystal's bands, which is crude at 10²¹ per cm³. Phonon drag and polarons are left out, and whether the crystal can be so doped or so heated isn't calculated."], "caution": "Some of these results are doubtful; see the notes after them.", "values": {"seebeck_coefficient_microvolt_per_K": null}, "structure": {"cell": {"a": 9.336, "c": 2.893}, "sites": [["Mg", "4g", 0.1749, 0.6749, 0], ["Ir", "2c", 0, 0.5, 0.5], ["Ir", "8j", 0.0723, 0.2092, 0.5], ["Si", "2a", 0, 0, 0], ["B", "4g", 0.3741, 0.8741, 0]], "relaxed_in": "r²SCAN", "starting_structure": "a measured one from the Crystallography Open Database"}, "ground_state": {"method": "r²SCAN", "program": "dft", "energy_above_hull_meV_per_atom": 0, "magnetic_order": "none"}, "notes_on_the_results": {"notes": ["The interpolation puts a band edge 55 meV beyond every calculated level, which is more than our check allows. So the figures are only a guide, and aren't counted as this crystal's values.", "The undoped crystal's own electrons and holes change the coefficient by 10 μV/K or more up to 10²¹ per cm³ at 300 K, up to 10²¹ at 600 K and up to 10²¹ at 900 K, and the second set's often at heavier doping and lower temperature too. Those values, of which some even have their sign reversed, hang on the overlap, and on giving electrons and holes the same relaxation time. r²SCAN can close a real gap. HSE06 gives these bands no gap.", "The bands have an overlap of 1.98 eV, against an overlap of 2.10 eV without spin–orbit coupling. A narrow gap or an overlap can change much with the method, and these results with it.", "Within 0.3 eV of their bottom, the conduction bands have minima at a point near k = (0.5, 0.5, 0.15) (2 valleys). Here k is in the reciprocal axes of the conventional cell. Valleys with a barrier of under 15 meV between them count as one.", "BoltzTraP2 interpolated the bands from 646 k-points that symmetry leaves distinct, and misses further points in and around the overlap by about 5 meV.", "If the real crystal has a gap, even HSE06 may leave it too narrow or closed, since the structure was relaxed without one, which can move the bonds that set it.", "The undoped values hang on the overlap, and the coefficient above all on the assumption that electrons and holes have the same relaxation time.", "No doping that was calculated gives the coefficient the carriers' own sign, so they have no power factor."]}, "run_times": {"this_property": ["r²SCAN+SOC single point with band energies, 6 runs (20 atoms, 224 k-points): from 37 s (bands at 27 k-points) to 85 s (bands at 131 k-points) on 16 vCPUs (AMD EPYC), summing to 6.6 min.", "BoltzTraP2, band interpolation and Boltzmann transport (20 atoms, 28 bands, 646 irreducible k-points): 18 s on 4 vCPUs (AMD EPYC).", "BoltzTraP2, band interpolation and search for valleys (20 atoms, 28 bands, 646 irreducible k-points): 11 s on 4 vCPUs (AMD EPYC).", "Together these used 1.8 vCPU-hours."]}}